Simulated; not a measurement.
{"series": "Loss of Me from MMe(NH2)3 as a radical, in the gas", "what_changes": "the central atom, M", "about": "These values are gathered from the members' own records, and the series may have further members that aren't given here. A pair of members is compared in the methods that have both. The methods disagree on it if two put it in opposite orders, each by more than any stated margin, and it's otherwise too close to tell if one is within that margin. Signs are counted likewise. A percentage is null where the mean size is within the margin. Agreement between methods doesn't show that they're right.", "quantities": [{"quantity": "the reaction's enthalpy at 298 K, in kJ/mol", "methods_and_checks": ["Single points, in Gaussian bases, on PBE0-D3(BJ) structures, with shared vibrational and spin–orbit terms. CCSD(T) is in a triple-zeta basis, with MP2's correction to quadruple zeta. A member may never have been made. The check that follows covers only the members that are marked as within it. On 36 measured main-group bond enthalpies (nearly all to H, halogens or alkyls, and none of them to Ga or In), ωB97M-V is off by a mean of 10 kJ/mol (3.1%), and passes the marks that were set beforehand."], "members": [{"member": "SiMe(NH2)3", "note": "It's within the check.", "ωB97M-V": 401.8, "PBE0-D3(BJ)": 378.3, "r²SCAN-D4": 361.0, "ωB97M(2)": 400.8, "CCSD(T)": 393.1}, {"member": "GeMe(NH2)3", "note": "It's within the check.", "ωB97M-V": 324.8, "PBE0-D3(BJ)": 313.5, "r²SCAN-D4": 291.6, "ωB97M(2)": 333.2, "CCSD(T)": 331.2}, {"member": "SnMe(NH2)3", "note": "It's within the check.", "ωB97M-V": 275.1, "PBE0-D3(BJ)": 260.6, "r²SCAN-D4": 235.5, "ωB97M(2)": 280.4, "CCSD(T)": 276.7}], "agreement": {"margin": 4.0, "all methods": {"on_each_member's_sign": {"agree": 3, "disagree": 0}, "on_each_pair's_order": {"agree": 3, "disagree": 0}}, "PBE0-D3(BJ) against ωB97M-V": {"on_each_member's_sign": {"agree": 3, "disagree": 0}, "on_each_pair's_order": {"agree": 3, "disagree": 0}, "mean_difference": -16.4, "mean_absolute_difference_as_percent_of_the_mean_size": 4.9, "mean_absolute_difference_in_changes_between_members_as_percent_of_their_mean_size": 9.6}, "r²SCAN-D4 against ωB97M-V": {"on_each_member's_sign": {"agree": 3, "disagree": 0}, "on_each_pair's_order": {"agree": 3, "disagree": 0}, "mean_difference": -37.9, "mean_absolute_difference_as_percent_of_the_mean_size": 11.3, "mean_absolute_difference_in_changes_between_members_as_percent_of_their_mean_size": 6.0}, "ωB97M(2) against ωB97M-V": {"on_each_member's_sign": {"agree": 3, "disagree": 0}, "on_each_pair's_order": {"agree": 3, "disagree": 0}, "mean_difference": 4.23, "mean_absolute_difference_as_percent_of_the_mean_size": 1.5, "mean_absolute_difference_in_changes_between_members_as_percent_of_their_mean_size": 7.4}, "CCSD(T) against ωB97M-V": {"on_each_member's_sign": {"agree": 3, "disagree": 0}, "on_each_pair's_order": {"agree": 3, "disagree": 0}, "mean_difference": -0.233, "mean_absolute_difference_as_percent_of_the_mean_size": 1.7, "mean_absolute_difference_in_changes_between_members_as_percent_of_their_mean_size": 11.9}}}, {"quantity": "the length of the bond that breaks, in Å", "methods_and_checks": ["Relaxed in PBE0-D3(BJ), in the DFT code. On 33 measured gas-phase bond lengths, PBE0-D3(BJ) is off by a mean of 0.009 Å (0.5%), and passes the marks that were set beforehand."], "members": [{"member": "SiMe(NH2)3", "PBE0-D3(BJ)": 1.867}, {"member": "GeMe(NH2)3", "PBE0-D3(BJ)": 1.938}, {"member": "SnMe(NH2)3", "PBE0-D3(BJ)": 2.133}]}]}